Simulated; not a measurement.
{"formula": "SrTiGe2O7", "space_group": "C2", "property": "orbital make-up of the electronic states", "method": {"name": "r²SCAN, with Löwdin's projections of the states", "program": "our DFT code", "known_error": "In our tests on 61 crystals, our DFT code and VASP agreed within 0.05 eV on a centre and 1 point on a share nine times in ten, but another choice of orbitals often changes a share by 10 to 60% of itself, and typically moves a centre by 0.1 eV, or by 0.3 for an early metal's d and 0.7 for a metal's p."}, "notes": ["Our DFT code projects the states on free atoms' orbitals, made orthogonal by Löwdin's method, and our own script averages over energy, so counts and shares are approximate.", "A shell's centre is the mean energy of the middle 80% of its filled states, over all its element's atoms, and its marks are the means around their 10% and 90% points. Its count includes its share of the bonds, so a formally empty shell has one too.", "What a shell has below the lowest energy that is counted, as in the 2s bands of N, O and F, is left out, so its count can be short.", "Energies are from the valence-band top, and states are counted down to −12 eV, or −17 for Ge 4s. A shell may have gaps between its marks, so its centre is a mean and needn't be a level. Weight in a distant band can pull a mark far out, and the centre too.", "The shares of the highest filled and the lowest empty state are means over any states that are degenerate with them. Those within 0.3 eV can differ, since a flatter band nearby can outweigh that state.", "The rest of the states lies in shells that aren't named, such as most elements' outer s, or in no orbital, as between the atoms. Most metals' empty p shells aren't projected on, so their neighbours' counts and shares take in part of that weight.", "The empty d shell of Sr is projected on for the shares, and not for the counts.", "The d shell of Sr is wide enough to take in part of the neighbours' states, so its weight in the filled states can be too high.", "The remaining notes are on the crystal's structure and ground state.", "In a wide-gap oxide of Ti, V, Nb, Ta, Mo or W, the gap in r²SCAN is typically 0 to 15% below the measured edge of absorption, by our tests."], "values": {"filled_shells": {"Ti 3d": {"electrons_per_atom": 1.9, "centre_eV": -3.02, "lower_mark_eV": -5.2, "upper_mark_eV": -1.3}, "Ge 4s": {"electrons_per_atom": 0.5, "centre_eV": -7.06, "lower_mark_eV": -7.8, "upper_mark_eV": -5.5}, "Ge 4p": {"electrons_per_atom": 1.0, "centre_eV": -3.97, "lower_mark_eV": -5.1, "upper_mark_eV": -2.1}, "O 2p": {"electrons_per_atom": 5.0, "centre_eV": -2.19, "lower_mark_eV": -5.1, "upper_mark_eV": -0.4}}, "shares_within_0.3_eV_of_the_valence_band_top_percent": {"O 2p": 96, "Sr 4d": 1, "Ge 4p": 1, "Ti 3d": 1, "the rest": 2}, "shares_within_0.3_eV_of_the_conduction_band_bottom_percent": {"Ti 3d": 81, "O 2p": 11, "Ge 4s": 2, "Ge 4p": 2, "Sr 4d": 1, "the rest": 3}, "shares_of_the_highest_filled_state_percent": {"O 2p": 97, "Ti 3d": 1, "Sr 4d": 1, "the rest": 1}, "shares_of_the_lowest_empty_state_percent": {"Ti 3d": 80, "O 2p": 10, "Ge 4s": 5, "Ge 4p": 1, "the rest": 4}}, "structure": {"cell": {"a": 7.033, "b": 8.495, "c": 4.776, "beta": 98.83}, "sites": [["Sr", "2a", 0, 0, 0], ["Ti", "2a", 0, 0.5842, 0], ["Ge", "4c", 0.2214, 0.2637, 0.4328], ["O", "2b", 0, 0.1758, 0.5], ["O", "4c", 0.1222, 0.7705, 0.2539], ["O", "4c", 0.166, 0.4348, 0.2293], ["O", "4c", 0.2027, 0.6168, 0.7837]], "relaxed_in": "r²SCAN", "starting_structure": "a calculated one from the Alexandria database"}, "ground_state": {"method": "r²SCAN", "program": "our DFT code", "energy_above_hull_meV_per_atom": 56, "magnetic_order": "none"}, "run_times": {"this_property": ["Our DFT code, r²SCAN single point with density of states, 2 runs (11 atoms, 150 k-points, 1,452-point k-mesh for the density of states): 33 to 35 s each on 16 vCPUs (AMD EPYC).", "Of these, the runs added for the analysis of the shells (methods run: r²SCAN) used 9.3 vCPU-minutes.", "Of these, the runs added for the analysis of the band edges (methods run: r²SCAN) used 8.8 vCPU-minutes.", "A calculation may also rest on runs that weren't added for it."]}}